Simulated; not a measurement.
{"formula": "Tl2S", "space_group": "R3", "property": "relaxed structure and ground state", "method": {"name": "PBE+D3", "program": "dft", "in_general": "The crystal is relaxed with density functional theory in a plane-wave PAW code, using PBE+D3, with spin. That is PBE, a GGA functional, with the D3(BJ) correction for dispersion forces. DFT starts from a learned potential's guess (PET-MAD or PET-OMat) where that lies near the starting structure, and from the starting structure too where the guess goes far. A few collinear magnetic orders are tried wherever a moment survives, and the relaxation keeps the starting symmetry unless such an order lowers it. All this is at 0 K, for perfectly ordered crystals, without zero-point energy, spin–orbit coupling or a Hubbard U.", "caveats": ["Spin–orbit coupling, which is left out, may narrow or close this gap. In our tests on 202 insulators with thallium, pooled over methods from PBE and r²SCAN to hybrids and G₀W₀, it took 0.15 eV off the gap in the median, and up to 1.0."]}, "values": {"volume_Å3_per_atom": 29.35, "density_g_per_cm3": 8.31, "formation_energy_eV_per_atom": -0.348, "band_gap_eV": 0.89, "least_direct_gap_eV": 1.05, "magnetic_order": "none"}, "structure": {"cell": {"a": 12.322, "c": 18.08}, "sites": [["Tl", "9b", 0.0784, 0.8715, 0], ["Tl", "9b", 0.0951, 0.5642, 0.9838], ["Tl", "9b", 0.098, 0.5704, 0.3164], ["Tl", "9b", 0.198, 0.4285, 0.8489], ["Tl", "9b", 0.2087, 0.0799, 0.8336], ["Tl", "9b", 0.2076, 0.0823, 0.4985], ["S", "3a", 0, 0, 0.1083], ["S", "3a", 0, 0, 0.3907], ["S", "3a", 0, 0, 0.7274], ["S", "9b", 0.0019, 0.6609, 0.1067], ["S", "9b", 0.0064, 0.3403, 0.7258]], "relaxed_in": "PBE+D3", "starting_structure": "a measured one from the Crystallography Open Database", "before_relaxation": {"space_group": "R3", "cell": {"a": 12.15, "c": 18.19}, "sites": [["Tl", "9b", 0.0773, 0.8743, 0], ["Tl", "9b", 0.0935, 0.562, 0.9812], ["Tl", "9b", 0.0948, 0.5679, 0.3122], ["Tl", "9b", 0.1986, 0.426, 0.8494], ["Tl", "9b", 0.2045, 0.0791, 0.8298], ["Tl", "9b", 0.2066, 0.0821, 0.496], ["S", "3a", 0, 0, 0.1146], ["S", "3a", 0, 0, 0.3859], ["S", "3a", 0, 0, 0.7187], ["S", "9b", 0.0025, 0.663, 0.105], ["S", "9b", 0.0099, 0.3425, 0.7248]]}}, "measured": ["Measured at an unlisted temperature: a = 12.150 Å and c = 18.190 Å (Giester et al., Journal of Solid State Chemistry, 2002; COD 9012277). The relaxed volume is 2.2% larger. In the measured cell, the relaxed fractional coordinates put every atom within 0.15 Å of its measured place."], "notes_on_the_results": {"notes": ["Relaxed Tl₂S: space group R3, 27 atoms in the primitive cell, 29.35 Å³ per atom, 8.31 g/cm³", "Neighbours: Tl1 has 3 S (1 at 2.85, 1 at 2.97 and 1 at 2.98 Å) and 6 Tl at 3.57 to 3.86 Å. Tl2 and Tl4 have 3 S at 2.88 to 3.02 Å and 4 Tl at 3.53 to 3.65 Å. Tl3 and Tl5 have 3 S at 2.86 to 3.06 Å and 5 Tl at 3.57 to 3.85 Å. Tl6 has 3 S (1 at 2.86, 1 at 2.95 and 1 at 2.96 Å) and 3 Tl (1 at 3.61 and 2 at 3.65 Å). S1, S2, S3 and S5 have 6 Tl at 2.85 to 3.02 Å [STl₆ octahedron, angles 73 to 107°]. S4 has 6 Tl at 2.86 to 3.06 Å [STl₆ octahedron, angles 72 to 109°].", "The strongest bonds, judged by their lengths, form layers, and the shortest contact between those is Tl–Tl at 3.53 Å.", "DFT ends in this structure both from the starting structure and from a learned potential's guess.", "Formation energy: −0.348 eV per atom, from hcp Tl (space group P6_3/mmc) and orthorhombic S₈ (space group Fddd).", "Magnetism: no moments survive from a start with parallel spins.", "Band gap (PBE+D3): 0.89 eV, indirect, from Γ to a point near k = (0.13, 0.26, 0.74). The least direct gap is 1.05 eV, at a point near k = (0.08, 0.17, 0.48). Spin–orbit coupling, which is left out, may narrow or close this gap. In our tests on 202 insulators with thallium, pooled over methods from PBE and r²SCAN to hybrids and G₀W₀, it took 0.15 eV off the gap in the median, and up to 1.0. Here k is in the reciprocal axes of the conventional cell."]}, "run_times": {"this_calculation": ["The learned potential PET-MAD, first guess at the structure, which DFT may not use (27 atoms): 13 s on 4 vCPUs (AMD EPYC).", "PBE+D3 single point, 2 runs (27 atoms, 3×3×3 k-mesh, spin-polarised): 14 to 21 s each on 16 vCPUs.", "PBE+D3 relaxation, 4 runs (27 atoms): from 7 s (3×3×3 k-mesh, 3 steps) to 57 s (3×3×3 k-mesh, 8 steps) on 16 vCPUs, summing to 1.9 min.", "PBE+D3 single point with band energies, 3 runs (27 atoms, 32 k-points): from 16 s (bands at 30 k-points) to 23 s (bands at 52 k-points) on 16 vCPUs (AMD EPYC), summing to 59 s.", "s-dftd3, D3 dispersion energies at several volumes (27 atoms): 2 s on 4 vCPUs (AMD EPYC).", "Together these used 57 vCPU-minutes."]}}